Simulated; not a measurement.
{"formula": "AcScPuO6", "space_group": "P-31c", "property": "band gap", "method": {"name": "HSE06, without phonons or spin–orbit coupling", "program": "dft", "known_error": "We have no test on such magnets, and in our tests on four magnetic dioxides of actinides HSE06 missed the measured gap by 0.3 eV on average."}, "notes": ["The least direct gap is taken within one spin.", "HSE06 with spin–orbit coupling isn't set up here for magnets.", "Spin–orbit coupling, which is left out, splits a partly filled f shell, and may change this gap markedly.", "The remaining notes are on the crystal's structure and ground state.", "A partly filled 5f shell has several states in r²SCAN, and a calculation can end in one that is up to 0.1 eV per atom above the lowest, with another gap and another ranking of the magnetic orders.", "r²SCAN puts the filled 5f levels of plutonium too high and the empty ones too low, so the real gap may be much wider than r²SCAN's, as it was by 1.5 to 2 eV in our tests of three dioxides.", "The ground state's two gaps alone don't show whether spin–orbit coupling has inverted the bands.", "r²SCAN can choose the wrong magnetic order, or give one to a crystal that really has none."], "caution": "Some of these results are doubtful; see the notes after them.", "structure": {"cell": {"a": 5.55, "c": 10.558}, "sites": [["Sc", "2c", "1/3", "2/3", 0.25], ["Ac", "2b", 0, 0, 0], ["Pu", "2d", "2/3", "1/3", 0.25], ["O", "12i", 0.007, 0.3725, 0.6438]], "relaxed_in": "r²SCAN", "starting_structure": "a calculated one from the Alexandria database"}, "values": {"band_gap_eV": 2.61, "gap_type": "indirect", "valence_top_at": "Γ", "conduction_bottom_at": "M", "least_direct_gap_eV": 2.68, "least_direct_gap_at": "Γ", "band_gap_with_spin_orbit_eV": null}, "ground_state": {"method": "r²SCAN", "program": "dft", "energy_above_hull_meV_per_atom": 41, "band_gap_eV": 0.83, "band_gap_with_spin_orbit_eV": 0.18, "magnetic_order": "ferromagnetic", "kind_of_order_is_decided_in_this_method": false}, "notes_on_the_results": {"notes": ["Both edges belong to the majority spin.", "HSE06's state is the lower of two that were found with the d or f orbitals filled differently, by 2 meV per atom.", "The remaining notes are on the crystal's structure and ground state.", "The ground state's moments on plutonium are the spins alone, without the orbital moments that spin–orbit coupling brings. The real moments on plutonium, and their order, may be quite different, or they may vanish.", "The magnetic order is undecided, since the lowest states are too close to rank with confidence.", "The gap depends on the order: in r²SCAN and on the same k-points, another state, with opposed spins and no net moment, has a gap that is 0.06 eV wider."]}, "run_times": {"this_property": ["HSE06 single point, 2 runs (18 atoms, 32 k-points, spin-polarised): 3.2 to 4.0 min each on 16 vCPUs.", "PBEsol+U single point, 2 runs (18 atoms, 12 k-points, spin-polarised): 18 to 25 s each on 4 vCPUs (Intel Xeon).", "PBEsol+U search for the lowest filling of the orbitals (18 atoms, 12 k-points, spin-polarised, light settings): 5.1 min on 4 vCPUs (Intel Xeon).", "Together these used 2.3 vCPU-hours."]}}